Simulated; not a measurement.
{"formula": "MgS2", "space_group": "Pa-3", "property": "elastic stiffness", "method": {"name": "r²SCAN, from the stresses under strains of about 1% with the atoms relaxed, at 0 K", "program": "dft", "known_error": "In our tests of r²SCAN on semiconductors and insulators without moments, the bulk modulus was typically 6% from the measured one (167 crystals), and the shear modulus 4%, mostly too high (57)."}, "notes": ["The constants are the independent ones, in Voigt's notation.", "The first three moduli are a polycrystal's, as Hill's means of Reuss's and Voigt's bounds, and they give the sound speeds and the Debye temperature. The hydrostatic bulk modulus is a single crystal's, in the limit of zero pressure. The minimum conductivity is Cahill's estimate of what vibrations alone would carry in the same solid fully disordered, at high temperature, and isn't the crystal's.", "An elastically stable crystal can still have unstable vibrations.", "The remaining notes are on the crystal's structure and ground state.", "The gap in r²SCAN is typically 20 to 30% too narrow, by our tests."], "values": {"bulk_modulus_GPa": 66.4, "shear_modulus_GPa": 42.0, "young_modulus_GPa": 104, "poisson_ratio": 0.24, "elastically_stable": true, "elastic_constants_GPa": {"C11": 124, "C12": 37.5, "C44": 41.2}, "density_g_per_cm3": 2.58, "hydrostatic_bulk_modulus_GPa": 66.4, "bulk_modulus_bounds_GPa": [66.4, 66.4], "shear_modulus_bounds_GPa": [42.0, 42.1], "universal_anisotropy_index": 0.01, "bulk_over_shear_modulus": 1.58, "young_moduli_along_x_y_z_GPa": [107, 107, 107], "linear_compressibilities_along_x_y_z_per_TPa": [5.02, 5.02, 5.02], "longitudinal_sound_speed_km_per_s": 6.89, "transverse_sound_speed_km_per_s": 4.04, "mean_sound_speed_km_per_s": 4.48, "debye_temperature_K": 500, "minimum_lattice_thermal_conductivity_W_per_m_K": 1.2}, "structure": {"cell": {"a": 6.108}, "sites": [["Mg", "4a", 0, 0, 0], ["S", "8c", 0.4011, 0.4011, 0.4011]], "relaxed_in": "r²SCAN", "starting_structure": "a calculated one from the Alexandria database"}, "ground_state": {"method": "r²SCAN", "program": "dft", "energy_above_hull_meV_per_atom": 5, "magnetic_order": "none"}, "run_times": {"this_property": ["r²SCAN relaxation in a fixed cell for the elastic constants, 2 runs (12 atoms, 5×5×5 k-mesh, 4 steps): 12 to 14 s each on 16 vCPUs (AMD EPYC)."]}}